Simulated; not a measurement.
{"title": "AsH₂C(CH₃)₃(g) + CH₃* → AsHC(CH₃)₃* + CH₄(g), at a surface In atom on InSb(110)", "sort": "exchange with a surface group", "process": "epitaxy on InSb from the vapour, or its doping, pretreatment or contamination", "equation": "AsH₂C(CH₃)₃(g) + CH₃* → AsHC(CH₃)₃* + CH₄(g)", "surface": "InSb(110): unreconstructed, and the face of cleavage rather than the usual one of growth. It is clean but for the reacting site. The site is two bonded surface atoms (In and Sb), of which the first bears CH₃ and the second H. The step takes place at the first of those two atoms. In the equation, * marks a group on the surface.", "molecules": ["tert-butylarsine"], "series": [{"series": "exchange with a surface group, as the crystal changes (reaction: AsH₂C(CH₃)₃(g) + CH₃* → AsHC(CH₃)₃* + CH₄(g); face: (110); cover of the other sites: none; other atom's group: H)", "what_changes": "the crystal", "here": "InSb, at a surface In atom"}, {"series": "exchange with a surface group, as the reaction changes (crystal: InSb; face: (110); cover of the other sites: none; other atom's group: H; at a surface In atom)", "what_changes": "the reaction", "here": "AsH₂C(CH₃)₃(g) + CH₃* → AsHC(CH₃)₃* + CH₄(g)"}], "method": {"slab": "The slab has 5 atomic layers, and was built at the bulk's r²SCAN+rVV10 lattice constants. Its lowest layer is held, as is the underside's ending of H. The top's reconstruction and cover were chosen, and weren't tested against others. For this record DFT relaxed all but the 24 held atoms of the slab's 77 (In₃₀Sb₃₀CH₁₆), in a periodic cell of 13.83 by 13.04 Å at 90° (1.80 nm²) that is 30 Å high.", "dft": "Plane-wave PAW DFT in our DFT code, with a cutoff of 510 eV (around which the plane waves fade out), a 2×2 mesh of k-points shifted from Γ by 0.5 and 0.5 of a step, Gaussian smearing of 0.02 eV and a dipole correction. Each gas is one molecule in a box, at the same cutoff. Structures were converged on r²SCAN+rVV10's own forces, to 0.03 eV/Å unless a doubt says otherwise, by our optimiser, in which a learned potential only chooses the next point. Each energy is then a single point with a search for lower electronic states, magnetic ones included. The values in HSE06-D3(BJ), rev-vdW-DF2, RPBE and ωB97M-V are such single points on r²SCAN+rVV10's structures, and not those methods' own minima or saddles. RPBE has no dispersion term, so can put a state that dispersion binds, as it does a large adsorbed molecule, far too high.", "search": "Paths were searched with the potential PET-MAD (PET-MAD-S 1.6, learned from r²SCAN without spin), with D3(BJ) added. From 1 choice of reacting atoms it relaxed 133 poses with the bonds half made, tried to climb from 17 of them to saddles, and drove the bonds from 10 other starts, and found 10 paths, repeats included. 2 of the lowest paths were then tried in DFT. The record gives one that runs downhill from the gas if there is one, and otherwise the lowest, preferring those without side reactions. Each saddle has a negative curvature in DFT, and was followed down on both sides. A lower path, or another reaction altogether, may exist. Any barrier between the gas and the path's start wasn't searched for in DFT.", "zero_point_terms": "They are harmonic, from the vibrations of 13 atoms at and around the reacting bonds, with all the others held. Each is for r²SCAN+rVV10's own states, and needn't suit a method whose value is between others. None is given for a value whose free molecule isn't wholly among those atoms.", "warnings": "The optimiser's points go through the program's interface for dynamics, which can warn of a trajectory's energy whenever the search jumps to an unrelated structure. A real change of electronic state at a given structure shows against its single point, and is then listed as a doubt."}, "known_errors": ["This sort of step hasn't been checked against measurements. Where 17 of our saddles' energies from the gas were set against experiments, mostly for small molecules on silicon and metals, r²SCAN+rVV10 was off by 0.38 eV on average (70% of their mean size), and too low in 16. On the same structures the error was 0.30 eV (55%) in rev-vdW-DF2, 0.28 eV (51%) in RPBE.", "In 94 random steps of this kind, a second search with two to four times the tries found a path more than 0.1 eV lower, or one with no barrier, in 6, where barriers averaged 1.0 eV. Six slower ones hadn't ended, and neither search can find a mechanism that wasn't among its routes.", "On our structures, mostly of non-metals, VASP's single points repeated 133 of r²SCAN+rVV10's barriers to 0.008 eV on average (1% of their mean size), and 159 reaction energies to 0.012 eV (1%). A finer k-mesh moved such values by under 0.01 eV on average (under 1%), and by 0.17 eV at most.", "Energies are electronic ones, extrapolated to no smearing, with no zero-point, thermal or entropy terms and no spin–orbit coupling. They hold for this slab and coverage, and the slab's size wasn't varied for this case."], "reacting_bonds": {"site_and_mechanism": "the molecule's H atom bonds to the surface group's C atom, and the rest of the molecule stays on the surface", "bonds_to_form": ["H92–C74"], "bonds_to_break": ["As78–H92", "In8–C74"], "pairs_that_the_search_drew_together": ["As78–In8"]}, "outcome": "One saddle was found on the path.", "values": [{"quantity": "barrier", "definition": "The energy of the saddle less that of the path's start.", "eV": {"r²SCAN+rVV10": 1.1, "HSE06-D3(BJ)": 1.17, "rev-vdW-DF2": 1.06, "RPBE": 1.18, "ωB97M-V": 1.39}, "agreement": "The slab's 4 methods with dispersion span 0.33 eV, or 30% of r²SCAN+rVV10's value.", "zero_point_term_to_add_eV": {"r²SCAN+rVV10": -0.08}}, {"quantity": "saddle's energy from the gas", "definition": "The energy of the saddle less that of the reactants apart. It's negative where the saddle lies below the gas's level.", "eV": {"r²SCAN+rVV10": 0.17, "HSE06-D3(BJ)": -0.01, "rev-vdW-DF2": 0.31, "RPBE": 1.15, "ωB97M-V": 0.38}, "agreement": "The slab's 4 methods with dispersion lie on both sides of zero, and span 0.39 eV, or 229% of r²SCAN+rVV10's value. RPBE, without dispersion, has the same sign as r²SCAN+rVV10."}, {"quantity": "reverse barrier", "definition": "The energy of the saddle less that of the path's end.", "eV": {"r²SCAN+rVV10": 1.4, "HSE06-D3(BJ)": 1.43, "rev-vdW-DF2": 1.48, "RPBE": 1.61, "ωB97M-V": 1.58}, "agreement": "The slab's 4 methods with dispersion span 0.18 eV, or 13% of r²SCAN+rVV10's value.", "zero_point_term_to_add_eV": {"r²SCAN+rVV10": -0.14}}, {"quantity": "adsorption energy", "definition": "The energy of the path's start less that of the reactants apart. It's negative where the gas binds, before it reacts. Only places near the reacting sites were searched.", "eV": {"r²SCAN+rVV10": -0.92, "HSE06-D3(BJ)": -1.18, "rev-vdW-DF2": -0.75, "RPBE": -0.03, "ωB97M-V": -1.01}, "agreement": "The slab's 4 methods with dispersion agree on the sign, and span 0.43 eV, or 47% of r²SCAN+rVV10's value."}, {"quantity": "reaction energy", "definition": "The energy of the products apart less that of the reactants apart. It's negative where the step releases energy. The surface after was relaxed from this path's end, and may not be in its lowest form.", "eV": {"r²SCAN+rVV10": -1.0, "HSE06-D3(BJ)": -1.17, "rev-vdW-DF2": -1.0, "RPBE": -0.61, "ωB97M-V": -0.92}, "agreement": "The slab's 4 methods with dispersion agree on the sign, and span 0.25 eV, or 25% of r²SCAN+rVV10's value. RPBE, without dispersion, has the same sign as r²SCAN+rVV10."}, {"quantity": "reaction energy to the lowest product found", "definition": "The same equation's energy, to the lowest product of a separate search over sites and conformers, which a learned potential proposed and DFT relaxed. No path to that product was calculated. This case's series take this value. In it In8 is bonded to As78, Sb5, Sb20 and Sb4; As78 is bonded to H93, C79 and In8.", "eV": {"r²SCAN+rVV10": -1.27, "HSE06-D3(BJ)": -1.45, "rev-vdW-DF2": -1.24, "RPBE": -0.86, "ωB97M-V": -1.23}, "agreement": "The slab's 4 methods with dispersion agree on the sign, and span 0.22 eV, or 17% of r²SCAN+rVV10's value. RPBE, without dispersion, has the same sign as r²SCAN+rVV10."}, {"quantity": "reaction energy before anything leaves", "definition": "The energy of the path's end less that of the reactants apart.", "eV": {"r²SCAN+rVV10": -1.22, "HSE06-D3(BJ)": -1.45, "rev-vdW-DF2": -1.17, "RPBE": -0.47, "ωB97M-V": -1.2}, "agreement": "The slab's 4 methods with dispersion agree on the sign, and span 0.28 eV, or 23% of r²SCAN+rVV10's value. RPBE, without dispersion, has the same sign as r²SCAN+rVV10."}, {"quantity": "desorption energy of what leaves", "definition": "The energy of the products apart less that of the path's end. It includes the surface's relaxation afterwards, and no barrier to it was searched for.", "eV": {"r²SCAN+rVV10": 0.23, "HSE06-D3(BJ)": 0.28, "rev-vdW-DF2": 0.17, "RPBE": -0.14, "ωB97M-V": 0.28}, "agreement": "The slab's 4 methods with dispersion agree on the sign, and span 0.11 eV, or 48% of r²SCAN+rVV10's value. RPBE, without dispersion, has the opposite sign to r²SCAN+rVV10.", "zero_point_term_to_add_eV": {"r²SCAN+rVV10": -0.03}}], "rate_constants": {"about": "log₁₀ of rates in s⁻¹ over one saddle at one site, by harmonic transition-state theory. Each takes its method's energies, and r²SCAN+rVV10's quantum vibrations of the atoms that the zero-point terms cover, with those under 50 cm⁻¹ raised to that. The spread is that of the methods with dispersion. It isn't the whole error, since tunnelling, other paths, anharmonic motion and the other atoms' entropy are left out. None is given where a barrier is too low for the theory, or from a molecule that the method binds by under 3kT. They haven't been checked against measurements, and aren't rates of growth or etching.", "tables": [{"of": "From the path's start over the saddle. The molecule can desorb instead, so this doesn't rank gases by how readily they react.", "rates": [{"celsius": 300, "log10_per_second": {"r²SCAN+rVV10": 3.3, "HSE06-D3(BJ)": 2.7, "rev-vdW-DF2": 3.7, "RPBE": null, "ωB97M-V": 0.7}, "spread_in_decades": 3.0}, {"celsius": 400, "log10_per_second": {"r²SCAN+rVV10": 4.7, "HSE06-D3(BJ)": 4.1, "rev-vdW-DF2": 5.0, "RPBE": null, "ωB97M-V": 2.5}, "spread_in_decades": 2.5}, {"celsius": 500, "log10_per_second": {"r²SCAN+rVV10": 5.7, "HSE06-D3(BJ)": 5.2, "rev-vdW-DF2": 5.9, "RPBE": null, "ωB97M-V": 3.8}, "spread_in_decades": 2.1}]}, {"of": "Backwards from the path's end over the saddle. The molecule can desorb instead, so this doesn't rank gases by how readily they react.", "rates": [{"celsius": 300, "log10_per_second": {"r²SCAN+rVV10": -0.3, "HSE06-D3(BJ)": -0.7, "rev-vdW-DF2": null, "RPBE": null, "ωB97M-V": -1.9}}, {"celsius": 400, "log10_per_second": {"r²SCAN+rVV10": 1.3, "HSE06-D3(BJ)": 1.0, "rev-vdW-DF2": null, "RPBE": null, "ωB97M-V": 0.0}}, {"celsius": 500, "log10_per_second": {"r²SCAN+rVV10": null, "HSE06-D3(BJ)": 2.3, "rev-vdW-DF2": null, "RPBE": null, "ωB97M-V": 1.3}}]}]}, "states": {"about": "All of these are r²SCAN+rVV10's, unless a key names another method. An atom's number is its place in the cell, and a bonded neighbour is any atom within about 1.3 times the sum of the covalent radii, which at a saddle can be a mere contact. Energies count from the surface before the step, with any arriving gas far away. An imaginary wavenumber is from DFT's curvature along a direction that the optimiser's model gave, so its size is a lower limit. Stiff vibrations are the harmonic ones above 1300 cm⁻¹, of the atoms around the reacting bonds alone. A slab's gap and edges are those of the whole thin slab at its k-points, surface states and underside included, so they aren't the material's own. Those points omit Γ, so they can overstate even the slab's gap, and serve only to compare states. Where a molecule has no bound empty level, its LUMO is a state of its box. The dipole is the whole cell's, and is positive where its positive end is on top.", "in_order": [{"state": "the surface before the step", "is": "a minimum", "lengths_Å": {"In8–C74": 2.17}, "stiff_vibrations_per_cm": [1443, 1444, 1929, 3030, 3122, 3134], "bonded_neighbours_Å": {"In8": "C74 2.17, Sb5 2.83, Sb20 2.84, Sb4 2.97", "C74": "H75 1.09, H76 1.09, H77 1.09, In8 2.17"}, "bader_charges_e": {"In8": 0.76, "C74": -0.36}, "gap_eV": {"r²SCAN+rVV10": 1.49, "HSE06-D3(BJ)": 1.81}, "band_edges_from_the_vacuum_eV": {"r²SCAN+rVV10": {"highest_filled": -5.0, "lowest_empty": -3.51}, "HSE06-D3(BJ)": {"highest_filled": -5.14, "lowest_empty": -3.33}}, "dipole_e_Å": 0.28}, {"state": "the arriving gas", "is": "a molecule of AsC₄H₁₁", "lengths_Å": {"As78–H92": 1.52}, "stiff_vibrations_per_cm": [2159, 2173], "bonded_neighbours_Å": {"As78": "H93 1.52, H92 1.52, C79 2.01", "H92": "As78 1.52"}, "bader_charges_e": {"As78": 0.73, "H92": -0.27}, "homo_lumo_gap_eV": {"r²SCAN+rVV10": 5.76, "HSE06-D3(BJ)": 5.99}}, {"state": "the path's start", "is": "a minimum", "energy_eV": -0.92, "lengths_Å": {"H92–C74": 3.02, "As78–H92": 1.51, "In8–C74": 2.18, "As78–In8": 4.65}, "stiff_vibrations_per_cm": [1442, 1446, 1923, 2188, 2234, 3016, 3111, 3124], "bonded_neighbours_Å": {"In8": "C74 2.18, Sb5 2.82, Sb20 2.85, Sb4 2.96", "C74": "H75 1.09, H76 1.09, H77 1.09, In8 2.18", "As78": "H92 1.51, H93 1.51, C79 1.99, In9 2.82", "H92": "As78 1.51"}, "bader_charges_e": {"In8": 0.75, "C74": -0.37, "As78": 0.68, "H92": -0.22, "sum over the atoms from the gas": 0.12}, "gap_eV": {"r²SCAN+rVV10": 1.5, "HSE06-D3(BJ)": 1.83}, "dipole_e_Å": 0.84, "other_bonds_since_the_reactants": "In9–As78 formed"}, {"state": "the saddle", "is": "a saddle", "energy_eV": 0.17, "lengths_Å": {"H92–C74": 1.47, "As78–H92": 1.83, "In8–C74": 2.39, "As78–In8": 3.81}, "angles_deg": {"As78–H92–C74": 163, "In8–C74–H92": 74}, "imaginary_wavenumber_per_cm": 1226, "stiff_vibrations_per_cm": [1317, 1431, 1473, 1927, 2183, 2924, 3034, 3112], "bonded_neighbours_Å": {"In8": "C74 2.39, Sb5 2.78, Sb20 2.82, Sb4 2.97", "C74": "H76 1.09, H77 1.09, H75 1.10, In8 2.39", "As78": "H93 1.51, H92 1.83, C79 2.00, In9 2.67", "H92": "As78 1.83"}, "bader_charges_e": {"In8": 0.71, "C74": -0.41, "As78": 0.27, "H92": 0.15}, "gap_eV": {"r²SCAN+rVV10": 1.51, "HSE06-D3(BJ)": 1.83}, "dipole_e_Å": 0.69, "other_bonds_since_the_reactants": "In9–As78 formed"}, {"state": "the path's end", "is": "a minimum", "energy_eV": -1.22, "lengths_Å": {"H92–C74": 1.09, "As78–H92": 3.27, "In8–C74": 3.24, "As78–In8": 4.96}, "bonded_neighbours_Å": {"In8": "Sb5 2.74, Sb20 2.79, Sb4 2.88", "C74": "H77 1.09, H76 1.09, H75 1.09, H92 1.09", "As78": "H93 1.52, C79 2.03, In9 2.64", "H92": "C74 1.09"}, "bader_charges_e": {"In8": 0.54, "C74": -0.04, "As78": 0.23, "H92": 0.01}, "gap_eV": {"r²SCAN+rVV10": 1.47, "HSE06-D3(BJ)": 1.79}, "dipole_e_Å": 0.41, "other_bonds_since_the_reactants": "In9–As78 formed"}, {"state": "the surface after the step", "is": "a minimum", "lengths_Å": {"As78–In8": 4.92}, "stiff_vibrations_per_cm": [1939, 2109], "bonded_neighbours_Å": {"In8": "Sb5 2.74, Sb20 2.79, Sb4 2.88", "As78": "H93 1.53, C79 2.03, In9 2.64"}, "bader_charges_e": {"In8": 0.5, "As78": 0.23}, "gap_eV": {"r²SCAN+rVV10": 1.45, "HSE06-D3(BJ)": 1.77}, "band_edges_from_the_vacuum_eV": {"r²SCAN+rVV10": {"highest_filled": -4.91, "lowest_empty": -3.47}, "HSE06-D3(BJ)": {"highest_filled": -5.07, "lowest_empty": -3.29}}, "dipole_e_Å": 0.34, "other_bonds_since_the_reactants": "In9–As78 formed"}, {"state": "the leaving gas", "is": "a molecule of CH₄", "lengths_Å": {"H92–C74": 1.09}, "bonded_neighbours_Å": {"C74": "H75 1.09, H77 1.09, H76 1.09, H92 1.09", "H92": "C74 1.09"}, "bader_charges_e": {"C74": 0.02, "H92": 0.0}, "homo_lumo_gap_eV": {"r²SCAN+rVV10": 9.74, "HSE06-D3(BJ)": 10.18}}]}, "structures": {"about": "Positions in Å of the reacting groups and the atoms that hold them, with the vacuum along +z. The slab is periodic in its plane, so two bonded atoms may be printed a cell apart. The minima and saddles are r²SCAN+rVV10's.", "the path's start": "Sb4 2.39 4.95 16.46; Sb5 6.93 4.50 16.98; In8 4.92 6.46 16.80; In9 9.18 6.07 16.34; Sb20 4.64 7.97 14.39; C74 4.61 7.73 18.54; H75 3.58 8.08 18.58; H76 4.84 7.18 19.45; H77 5.27 8.61 18.47; As78 9.01 7.83 18.53; C79 9.80 7.33 20.29; C80 11.31 7.39 20.13; H81 11.79 7.10 21.07; H82 11.66 6.70 19.36; H83 11.65 8.39 19.87; C84 9.32 8.31 21.35; H85 9.77 8.04 22.32; H86 9.63 9.34 21.12; H87 8.24 8.30 21.46; C88 9.33 5.91 20.60; H89 9.74 5.59 21.56; H90 8.24 5.85 20.67; H91 9.65 5.20 19.83; H92 7.59 8.12 18.94; H93 9.49 9.26 18.42", "the saddle": "Sb4 2.43 5.01 16.47; Sb5 6.99 4.35 16.91; In8 5.08 6.34 16.57; In9 9.20 6.11 16.50; Sb20 4.66 8.04 14.35; C74 4.88 7.78 18.46; H75 3.83 7.73 18.15; H76 4.92 7.32 19.45; H77 5.08 8.85 18.53; As78 8.15 7.64 18.42; C79 8.68 7.13 20.28; C80 10.19 7.30 20.41; H81 10.49 7.04 21.43; H82 10.73 6.65 19.72; H83 10.49 8.33 20.23; C84 7.94 8.05 21.25; H85 8.22 7.79 22.28; H86 8.20 9.10 21.08; H87 6.86 7.95 21.16; C88 8.28 5.68 20.50; H89 8.55 5.38 21.53; H90 7.21 5.52 20.38; H91 8.80 5.00 19.82; H92 6.33 7.63 18.23; H93 8.67 9.06 18.42", "the path's end": "Sb4 2.32 4.96 16.40; Sb5 7.02 4.44 17.00; In8 4.97 6.06 16.16; In9 9.22 6.29 16.77; Sb20 4.66 8.10 14.29; C74 4.53 7.96 18.75; H75 3.71 8.05 18.03; H76 4.50 6.98 19.23; H77 4.41 8.73 19.51; As78 8.74 8.04 18.70; C79 9.96 7.47 20.21; C80 11.43 7.55 19.83; H81 12.05 7.25 20.68; H82 11.67 6.88 19.00; H83 11.72 8.56 19.54; C84 9.68 8.44 21.36; H85 10.27 8.16 22.24; H86 9.94 9.46 21.09; H87 8.62 8.42 21.65; C88 9.57 6.05 20.61; H89 10.12 5.76 21.51; H90 8.51 5.97 20.83; H91 9.82 5.33 19.82; H92 5.50 8.11 18.27; H93 9.69 9.08 18.11"}, "run_times": ["relaxations with the learned potential PET-MAD and D3(BJ) (77 atoms): 34 s on 8 vCPUs (AMD EPYC).", "search for the step's paths with the learned potential PET-MAD and D3(BJ), 2 runs (93 atoms): 1,237 to 2,719 s each on 16 vCPUs (AMD EPYC).", "r²SCAN+rVV10 relaxation in our DFT code, with the learned potential PET-MAD choosing the steps, 11 runs (77 to 93 atoms): 95 to 513 s each on 16 vCPUs (AMD EPYC, Intel Xeon).", "r²SCAN+rVV10 single point in our DFT code, with a search for lower electronic states, 14 runs (77 to 93 atoms): 153 to 616 s each on 16 vCPUs (AMD EPYC, Intel Xeon, Intel Xeon 6975P-C).", "r²SCAN+rVV10 relaxation of a molecule in our DFT code, with the learned potential PET-MAD choosing the steps, 2 runs (5 to 16 atoms): 36 to 47 s each on 8 vCPUs (AMD EPYC, Intel Xeon).", "r²SCAN+rVV10 single point of a molecule in our DFT code, with a search for lower electronic states, 2 runs (5 to 16 atoms): 24 to 27 s each on 8 vCPUs (AMD EPYC).", "r²SCAN+rVV10 search for saddles and their ends in our DFT code, with the learned potential PET-MAD choosing the steps (93 atoms): 1,254 s on 16 vCPUs (AMD EPYC).", "search for the lowest product with the learned potential PET-MAD and D3(BJ), 2 runs (93 atoms): 160 to 184 s each on 16 vCPUs (Intel Xeon).", "rev-vdW-DF2 single point in our DFT code, with a search for lower electronic states, 2 runs (77 to 88 atoms): 183 to 353 s each on 16 vCPUs (Intel Xeon).", "RPBE single point in our DFT code, with a search for lower electronic states, 2 runs (77 to 88 atoms): 396 to 436 s each on 16 vCPUs (Intel Xeon).", "HSE06-D3(BJ) single point in our DFT code, with a search for lower electronic states, 2 runs (77 to 88 atoms): 28 to 31 s each on one H100.", "ωB97M-V single point in our DFT code, with a search for lower electronic states, 2 runs (77 to 88 atoms): 106 to 111 s each on one H100.", "rev-vdW-DF2 single point of a molecule in our DFT code, with a search for lower electronic states, 2 runs (5 to 16 atoms): 18 to 34 s each on 8 vCPUs (AMD EPYC, Intel Xeon).", "RPBE single point of a molecule in our DFT code, with a search for lower electronic states, 2 runs (5 to 16 atoms): 12 to 15 s each on 8 vCPUs (AMD EPYC, Intel Xeon).", "HSE06-D3(BJ) single point of a molecule in our DFT code, with a search for lower electronic states, 2 runs (5 to 16 atoms): 24 to 27 s each on 8 vCPUs (AMD EPYC, Intel Xeon).", "ωB97M-V single point of a molecule in our DFT code, with a search for lower electronic states, 2 runs (5 to 16 atoms): 60 to 62 s each on 8 vCPUs (AMD EPYC, Intel Xeon).", "rev-vdW-DF2 single points on 4 structures in our DFT code, with a search for lower electronic states (93 atoms): 479 s on 16 vCPUs (AMD EPYC).", "RPBE single points on 4 structures in our DFT code, with a search for lower electronic states (93 atoms): 1,576 s on 16 vCPUs (Intel Xeon).", "HSE06-D3(BJ) single points on 4 structures in our DFT code, with a search for lower electronic states (93 atoms): 129 s on one H100.", "ωB97M-V single points on 4 structures in our DFT code, with a search for lower electronic states (93 atoms): 446 s on one H100.", "r²SCAN+rVV10 force constants by finite differences in our DFT code, 5 runs (77 to 93 atoms): 2,024 to 4,812 s each on 16 vCPUs (AMD EPYC, Intel Xeon).", "r²SCAN+rVV10 force constants by finite differences in our DFT code, 2 runs (5 to 16 atoms): 74 to 103 s each on 8 vCPUs (AMD EPYC, Intel Xeon)."]}